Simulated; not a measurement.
{"formula": "Zr7Ni10", "space_group": "Cmce", "property": "plasma frequency and Fermi velocity", "method": {"name": "r²SCAN", "program": "The DFT code and BoltzTraP2 26.3.1", "known_error": "In our tests on 28 metals, its plasma frequencies missed the measured ones by 13% in the median and were mostly too high, most of all in the magnets Fe and FeSn, at 1.7 and 2.6 times the measured."}, "notes": ["BoltzTraP2 interpolated the bands from 3600 irreducible k-points. The sums over the Fermi surface are at 300 K, without spin–orbit coupling. The plasma frequency is Drude's, unscreened. All electrons are taken to have one mean free path λ, which isn't calculated. Correlations that make electrons heavier are left out."], "values": {"plasma_frequency_eV": 1.8, "rms_fermi_velocity_1e5_m_per_s": 1.67, "resistivity_times_mean_free_path_1e-16_ohm_m2": 27.8, "lowest_plasma_frequency_eV": 1.79, "highest_plasma_frequency_eV": 1.8, "resistivity_times_mean_free_path_along_best_axis_1e-16_ohm_m2": 27.6, "resistivity_times_mean_free_path_along_worst_axis_1e-16_ohm_m2": 28.0}, "structure": {"cell": {"a": 12.337, "b": 9.118, "c": 9.121}, "sites": [["Zr", "4a", 0, 0, 0], ["Zr", "8d", 0.3085, 0, 0], ["Zr", "8e", 0.25, 0.2482, 0.25], ["Zr", "8f", 0, 0.1861, 0.314], ["Ni", "8f", 0, 0.1069, 0.6058], ["Ni", "16g", 0.145, 0.0081, 0.7926], ["Ni", "16g", 0.1452, 0.2078, 0.0076]], "relaxed_in": "r²SCAN", "starting_structure": "a measured one from the Crystallography Open Database"}, "ground_state": {"method": "r²SCAN", "program": "dft", "energy_above_hull_meV_per_atom": 19, "magnetic_order": "none"}, "notes_on_the_results": {"notes": ["The plasma frequency is 1.80 eV along c, 1.80 along b and 1.79 along a, with a root mean square of 1.80. On their own k-mesh, these sums have 0.66 states per eV and atom at the Fermi level.", "The resistivity times λ is 27.6 × 10⁻¹⁶ Ω m² along c, 27.7 along b and 28.0 along a, with a harmonic mean of 27.8."]}, "run_times": {"this_property": ["r²SCAN single point with band energies, 25 runs (34 atoms, 108 k-points): from 27 s (bands at 32 k-points) to 3.3 min (bands at 327 k-points) on 16 vCPUs (AMD EPYC), summing to 56 min.", "BoltzTraP2, band interpolation and Boltzmann transport, 5 runs (34 atoms): from 2 s (17 bands, 83 irreducible k-points) to 12 s (17 bands, 1,326 irreducible k-points) on 4 vCPUs (AMD EPYC), summing to 23 s.", "BoltzTraP2, band interpolation and Boltzmann transport (34 atoms, 17 bands, 3,600 irreducible k-points): 94 s on 32 vCPUs (AMD EPYC).", "Together these used 16 vCPU-hours."]}}